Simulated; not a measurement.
{"formula": "Pb2(SO4)F2", "space_group": "C2/c", "property": "point defect", "of": {"defect": "interstitial Pb"}, "method": {"name": "r²SCAN supercell at one k-point, searched from several starting structures in PBEsol, corrected for its size, and set against HSE06's band edges", "program": "VASP 6.6.1, with our DFT code for the band edges and the permittivity, and pydefect 0.10.1 for the correction"}, "notes": ["Charges from +4 to 0 were calculated, in a supercell of 54 atoms whose images lie 9.6 Å apart. There, at one mean-value k-point, away from Γ, VASP relaxed ten defect structures with PBEsol, and then, with r²SCAN, the best at each charge that the defect held. A relaxation stops, often at its first step in the second functional, once it is predicted to gain under 4 meV more in the first or 8 meV in the second, and that gain is counted. One that runs out of steps may have up to 50 meV left. The size correction (after Kumagai and Oba) uses a static permittivity of 20 to 40 by axis.", "The band edges are HSE06's, by our DFT code, 5.1 eV apart. Aligned by the mean electrostatic potential, HSE06's valence-band top lies 0.54 eV below r²SCAN's, and its conduction-band bottom 0.25 eV above r²SCAN's, whose gap is 4.26 eV with the supercell's settings. These values leave out spin–orbit coupling, which narrows the ground state's gap by 0.52 eV. Unless it is said below, a deep level stays put while those edges move, so its depth changes by that edge's shift.", "Only its likeliest places were calculated, so a lower one may have been missed. Only the nearest neighbours are listed, so longer bonds may be left out.", "The remaining notes are on the crystal's structure and ground state.", "The gap in r²SCAN is typically 20 to 30% too narrow, by our tests.", "With spin–orbit coupling a gap in r²SCAN is usually too narrow, so it needn't be nearer the real one than the gap without."], "caution": "Some of these results are doubtful; see the notes after them.", "values": {"stable_charges": null, "transition_levels": null, "formation_energy_with_fermi_level_at_valence_band_top_eV": null, "formation_energy_with_fermi_level_in_mid_gap_eV": null}, "structure": {"cell": {"a": 14.317, "b": 4.434, "c": 8.643, "beta": 107.91}, "sites": [["Pb", "8f", 0.155, -0.0118, 0.0765], ["S", "4e", 0, 0.5463, 0.25], ["O", "8f", -0.0054, 0.2562, 0.6077], ["O", "8f", 0.0899, 0.3609, 0.2874], ["F", "8f", 0.2471, 0.4677, 0.1209]], "relaxed_in": "r²SCAN", "starting_structure": "a measured one from the Crystallography Open Database"}, "ground_state": {"method": "r²SCAN", "program": "our DFT code", "energy_above_hull_meV_per_atom": 0, "magnetic_order": "none"}, "notes_on_the_results": {"notes": ["The defect's levels aren't settled, since at a charge of +4, +3, +1 and 0 the whole cell rearranged. Started from the same rearrangement, the perfect supercell gains nothing that matters in PBEsol, so the rearrangement is the defect's own, and reaches too far for this cell.", "The study goes on without counting those runs of the defect, so none of the numbers below is settled. That leaves no calculated state at a charge of +3 and 0, though one there may be stable. It may lie far lower, so any formation energy below may be far too high, and any charge beyond those that were calculated is a guess. As the Fermi level rises through the gap, the defect's charge goes from +2 to +1, then 0. (+2/+1) lies 2.75 eV above the valence-band top and 2.30 eV below the conduction-band bottom: its electron traps itself on a pair of Pb that were 3.23 Å apart. That comes from the closed shell's own orbital, counted from the band edge, which avoids the self-interaction that spreads such a carrier. This level moves with that edge, so HSE06's shift is no part of its depth. (+1/0) isn't settled: at a charge of 0, a state that holds its electron may be missing. It isn't known whether the defect can turn negative.", "At a charge of +2, it has 4 F at 2.33 to 2.46 Å and 2 O at 2.39 to 2.79 Å, and 2 O atoms have moved 0.8 to 1.0 Å away from it. At a charge of +1 the defect has the trapped electron. It is shared by two Pb, which close from 3.23 to 2.98 Å and hold 33% of its orbital each.", "Formation energy, not settled: 3.60 eV with the Fermi level in mid-gap (−1.45 eV at the valence-band top and 6.34 eV or less at the conduction-band bottom), under the conditions of growth that favour the defect most, with a chemical potential, counted from the element at 0 K, of −0.57 eV for Pb, in equilibrium with solid PbF₂ from the Materials Project, solid PbS from the Materials Project and solid Pb₂O(SO₄) from the Materials Project. Under the conditions that favour it least, it costs 2.84 eV more. Where the energy is below zero, the defect would form until it had moved the Fermi level.", "At a charge of +1 the defect can capture a hole from the valence-band top, which frees 2.75 eV. Its luminescence isn't settled, since its levels aren't, so these numbers are only for information. The atoms then move, by 30.2 amu^½ Å in mass-weighted distance, and give 1.77 eV to phonons, so the emission peaks at 0.98 eV. Of that relaxation, 0.56 eV is the correction for the cell's size, mostly for the ions' polarisation beyond it. The motion and its forces are only those within the cell. By the forces that set off that motion, the phonons' mean energy is 25 meV, and so the Huang–Rhys factor is 71. That makes the band 0.49 eV wide at half its height in the cold, and 0.74 eV at 300 K. The two states' parabolas cross 0.14 eV up, which is the classical barrier to capture without light. Any error in HSE06's gap passes into these energies.", "At a charge of +4, +3, +2, +1 and 0 at least one starting structure didn't settle, or rearranged the whole cell, and is left out.", "These further numbers aren't settled. States at a charge of +4, +1 and 0 aren't counted, since the whole cell rearranged. If they are counted, then by r²SCAN's own states, at +4, +2, +1 and 0, without the trapped one, (+4/+2) lies 0.30 eV above the valence-band top, the metastable (+1/0) lies 2.35 eV above the valence-band top, (+2/0) lies 2.09 eV below the conduction-band bottom and the uncounted state at a charge of +1 misses being stable by 0.62 eV."], "on_the_method": {"known_error": "This sort of defect wasn't checked systematically, but donors' levels deeper than 0.1 eV were 0.4 eV from measured ones on average, and anion vacancies' 0.6 eV; formation energies were 0.5 eV off for Schottky and Frenkel pairs, nearly all in halides, and a like calculation of neutral oxygen vacancies was 0.8 eV off."}}, "run_times": {"this_property": ["Our DFT code, r²SCAN single point (18 atoms, 36 k-points): 10 s on 4 vCPUs (AMD EPYC).", "Our DFT code, r²SCAN single point (18 atoms, 144 k-points): 8 s on 16 vCPUs (AMD EPYC).", "Our DFT code, HSE06 single point with band energies (18 atoms, 30 k-points, bands at 3 k-points): 94 s on 16 vCPUs (AMD EPYC).", "Our DFT code, r²SCAN single point with band energies (18 atoms, 80 k-points, bands at 4 k-points): 16 s on 4 vCPUs (AMD EPYC).", "Our DFT code, r²SCAN DFPT Γ-point phonons, permittivity and Born charges with their ground state (18 atoms, 36 k-points, further k-points of its own for the field's response): 27 s on 16 vCPUs (AMD EPYC).", "pydefect, finite-size charge corrections, 21 runs: 2 to 4 s each on 4 vCPUs (AMD EPYC), summing to 51 s.", "Its runs, timed or not, include those on the perfect crystal, and any on an element, but not those behind its hull of competing phases."]}}